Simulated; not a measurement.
{"material": "amorphous SiO₂/largely crystalline HfO₂ with an oxide layer of 75% Lu and 25% Ca", "family": "dipole layers between amorphous silica and largely crystalline hafnia", "design": {"dopant": "Ca", "codopant": "Lu", "share": 75}, "added_cations_1e14_per_cm2": {"Ca": 1.81, "Lu": 5.44}, "method": "Learned potentials made this structure. NEP89 quenched the two films, and PET-MAD relaxed them, and then, with every mass set to 25 u, melted the middle of the stack at 5000 K, held it at 3200 K for 4.5 ps, cooled it to 1400 K in 9 ps and then to 100 K, and relaxed it. r²SCAN at 500 eV (PAW, Γ point, dipole correction) then relaxed it for up to 12 steps, towards 0.12 eV/Å. Atoms tagged 0 stayed where the potentials put them, and those tagged 2 moved as one body. The undoped stacks' and crystalline oxides' values were calculated beforehand in the DFT code, with the same PAW files. A threshold shift is the vacuum step of a blank, which is the same stack with a layer of HfO₂, less this stack's.", "check_against_measurements": "This method missed its check: for six elements, differences between mean shifts were 0.32 V off, where 0.25 was allowed and predicting no change gives 0.44. That supports a large change's direction, and not its size. The other quantities are unchecked. No measured shift was compared for Ca. No measured shift was compared for Lu.", "limits": "There is no silicon channel, gate metal or fixed charge, and the layer was put at the interface by hand. The potentials have no explicit long-range electrostatics. PET-MAD's energies favour large dipoles more than r²SCAN's do, so it probably exaggerates differences between layers. The slab's free faces can set its gap. The melt's height is fixed by an assumed volume for each oxide, which the added thickness mostly repeats.", "note": "This is one small glass. Its step scatters from glass to glass by 0.6 to 1.2 V, depending on the layer, so only the mean of many is a prediction. A state's shares are as the DFT code divides it among the atoms, and another division would give other shares.", "zero_of_the_shifts": "The blank only adds HfO₂ to HfO₂, which should shift nothing, yet its vacuum step lies 0.26 ± 0.05 V from that of the stack with no layer, for an unknown cause. So the zero of these shifts is unsure by about that much, and those from the blank were mostly more negative than the measured ones.", "threshold_shift_of_all_cells_V": {"mean": -0.442, "standard_error": 0.078, "cells": 128, "mean_from_the_stack_with_no_layer": -0.178}, "r2SCAN": {"vacuum_step_hafnia_less_silica_eV": 0.31, "slab_gap_eV": 3.707, "highest_filled_state_shares": {"Si": 0.0, "O": 0.95, "Hf": 0.04, "Lu": 0.0, "Ca": 0.0}, "lowest_empty_state_shares": {"Si": 0.3, "O": 0.65, "Hf": 0.0, "Lu": 0.02, "Ca": 0.02}, "threshold_shift_V": -1.161, "largest_force_left_eV_per_angstrom": 0.105, "dopants": {"Ca": {"effective_coordination_number": 4.9, "oxygen_bond_angstrom": 2.353, "share_of_its_oxygens_on_Si": 0.36, "share_of_its_oxygens_on_Hf": 0.64}, "Lu": {"effective_coordination_number": 5.42, "oxygen_bond_angstrom": 2.201, "share_of_its_oxygens_on_Si": 0.38, "share_of_its_oxygens_on_Hf": 0.62}}, "Si_O_Si_bridges": 42, "oxygens_on_one_Si": 12, "O_O_bonds": 0}, "structure_from_the_learned_potentials": {"cell_angstrom": [10.5, 10.5, 29.0], "elements": "Si O Si O O O O O O Si O O O O Si Si O Si O Si O O O O Si O Si Si O O Si O O Si Si Si O O O Si O Si O O O Si Si Si Si O O O O O O O O O O O Si Si O O Si O O Si O O O O O O O Hf Hf O O Hf O O O Hf O O Hf O Hf O O Hf O Hf O O Hf Hf O O Hf O O Hf O O O O Hf Hf Hf O O O O O Hf O Hf O O O O O O O O Hf Hf O O O Hf Hf Hf O O O O O O Hf Hf O O O Lu O O Ca O Lu O Lu O Lu Lu Ca O O Lu O O", "tags": "0001010000110101000111100111100111110110010100100001100100011101111000111121211111212121212121111122121121212222111221222221121112212212122212221111111111111111111", "positions_angstrom": [[9.522, 5.212, 6.493], [1.116, 10.161, 7.704], [8.882, 2.516, 6.487], [2.076, 9.053, 14.535], [2.77, 6.05, 5.661], [8.31, 2.864, 12.513], [8.828, 3.955, 5.71], [6.67, 3.954, 9.059], [2.35, 8.626, 5.779], [1.227, 9.735, 6.114], [6.733, 0.807, 12.968], [0.674, 4.511, 11.851], [7.623, 1.512, 6.22], [4.131, 8.357, 10.046], [9.323, 7.994, 6.433], [3.576, 4.571, 9.174], [2.025, 3.406, 5.399], [4.542, 7.228, 8.944], [2.175, 1.933, 7.449], [3.224, 8.943, 13.399], [0.158, 1.158, 9.354], [2.681, 0.201, 9.69], [0.124, 6.795, 17.644], [5.944, 7.46, 8.125], [6.15, 8.318, 6.745], [4.716, 5.635, 15.298], [9.844, 5.297, 11.262], [10.388, 7.985, 9.503], [2.566, 9.206, 11.911], [8.635, 5.38, 7.861], [1.447, 2.0, 5.992], [8.406, 1.02, 10.706], [6.086, 2.234, 11.005], [8.413, 8.564, 15.613], [2.316, 4.414, 11.793], [3.447, 6.083, 14.358], [1.71, 0.561, 5.271], [4.23, 3.129, 9.466], [7.944, 7.295, 16.51], [3.375, 7.465, 6.229], [9.518, 6.581, 5.651], [7.42, 1.68, 11.846], [7.717, 8.217, 6.325], [4.688, 5.719, 9.419], [3.365, 7.484, 7.855], [2.111, 4.739, 6.375], [2.706, 9.133, 10.306], [8.258, 4.146, 8.836], [6.875, 0.624, 7.386], [3.033, 4.495, 7.67], [9.944, 7.774, 7.939], [4.531, 8.857, 19.544], [2.7, 2.868, 11.83], [5.924, 9.937, 6.838], [8.842, 2.826, 8.084], [9.59, 9.302, 10.022], [4.935, 7.755, 5.774], [0.576, 4.932, 6.873], [10.242, 9.147, 5.745], [1.473, 8.279, 9.702], [9.197, 0.283, 9.481], [5.767, 2.678, 9.472], [5.98, 1.523, 8.378], [10.082, 6.705, 10.485], [8.678, 4.06, 13.62], [9.07, 4.322, 10.215], [4.836, 9.842, 16.325], [1.67, 0.915, 8.602], [10.326, 1.927, 6.115], [8.086, 10.448, 8.231], [2.502, 4.999, 10.288], [3.057, 5.141, 13.047], [0.861, 1.038, 16.322], [4.739, 1.134, 20.04], [1.254, 4.667, 23.724], [9.738, 2.28, 16.22], [8.259, 6.112, 22.194], [1.241, 1.128, 19.982], [8.299, 6.451, 19.836], [8.188, 10.305, 18.444], [1.196, 3.603, 19.706], [9.955, 9.261, 18.095], [6.502, 2.277, 21.718], [9.898, 2.66, 19.65], [1.247, 2.224, 23.662], [1.344, 8.934, 19.688], [3.002, 3.52, 23.301], [6.536, 9.056, 18.083], [6.504, 3.527, 23.305], [1.192, 6.357, 20.048], [4.757, 9.918, 23.721], [1.04, 0.03, 18.242], [10.0, 7.519, 21.703], [2.9, 7.677, 19.651], [8.219, 3.694, 19.559], [8.266, 8.911, 19.905], [4.882, 10.395, 18.323], [4.645, 5.074, 18.511], [6.507, 10.246, 21.908], [8.259, 9.924, 23.719], [6.52, 2.582, 19.567], [3.007, 4.991, 21.909], [7.054, 8.711, 14.68], [6.556, 7.664, 19.59], [10.003, 10.246, 21.897], [3.934, 7.493, 13.651], [3.001, 2.27, 21.713], [3.099, 6.444, 18.083], [4.757, 0.861, 22.199], [10.006, 8.773, 23.287], [1.254, 0.858, 22.186], [9.995, 2.273, 21.707], [3.072, 0.94, 18.021], [9.005, 5.353, 12.638], [10.079, 3.816, 17.447], [8.255, 2.231, 23.67], [4.757, 6.109, 22.197], [9.905, 8.324, 15.061], [3.008, 8.772, 23.291], [6.517, 7.525, 21.712], [3.01, 7.518, 21.708], [3.008, 10.242, 21.9], [4.751, 4.67, 23.729], [2.084, 9.155, 17.116], [4.753, 3.641, 19.943], [1.256, 7.476, 23.656], [4.772, 6.359, 20.138], [1.05, 7.839, 16.035], [10.055, 7.757, 19.52], [8.266, 7.481, 23.669], [6.506, 4.997, 21.915], [6.055, 6.482, 17.965], [8.254, 0.865, 22.192], [1.256, 6.104, 22.19], [3.0, 2.45, 19.544], [4.749, 2.227, 23.674], [6.502, 1.128, 18.113], [4.762, 7.477, 23.667], [8.256, 4.675, 23.726], [10.005, 4.991, 21.905], [6.184, 3.872, 17.772], [6.512, 8.774, 23.297], [10.002, 3.521, 23.297], [1.257, 9.918, 23.712], [2.105, 6.311, 15.261], [8.185, 1.158, 20.102], [6.519, 0.348, 15.067], [7.554, 4.57, 14.612], [4.952, 2.013, 14.893], [8.234, 5.355, 17.777], [9.96, 3.32, 14.385], [2.862, 0.339, 15.639], [8.307, 10.08, 16.295], [5.806, 7.676, 16.158], [3.128, 3.781, 17.958], [6.075, 3.595, 15.674], [4.15, 1.624, 12.98], [0.692, 2.125, 12.756], [4.31, 10.104, 13.643], [7.776, 2.115, 15.789], [1.352, 5.051, 18.158], [9.713, 1.31, 18.145], [2.308, 1.4, 13.918]]}, "structure_after_r2SCAN": {"cell_angstrom": [10.5, 10.5, 29.0], "elements": "Si O Si O O O O O O Si O O O O Si Si O Si O Si O O O O Si O Si Si O O Si O O Si Si Si O O O Si O Si O O O Si Si Si Si O O O O O O O O O O O Si Si O O Si O O Si O O O O O O O Hf Hf O O Hf O O O Hf O O Hf O Hf O O Hf O Hf O O Hf Hf O O Hf O O Hf O O O O Hf Hf Hf O O O O O Hf O Hf O O O O O O O O Hf Hf O O O Hf Hf Hf O O O O O O Hf Hf O O O Lu O O Ca O Lu O Lu O Lu Lu Ca O O Lu O O", "tags": "0001010000110101000111100111100111110110010100100001100100011101111000111121211111212121212121111122121121212222111221222221121112212212122212221111111111111111111", "positions_angstrom": [[9.522, 5.212, 6.493], [1.116, 10.161, 7.704], [8.882, 2.516, 6.487], [1.636, 8.997, 14.293], [2.77, 6.05, 5.661], [7.949, 3.018, 12.351], [8.828, 3.955, 5.71], [6.67, 3.954, 9.059], [2.35, 8.626, 5.779], [1.227, 9.735, 6.114], [6.944, 0.578, 12.833], [0.439, 4.798, 11.898], [7.623, 1.512, 6.22], [4.115, 8.374, 10.016], [9.323, 7.994, 6.433], [3.509, 4.598, 9.189], [2.025, 3.406, 5.399], [4.542, 7.228, 8.944], [2.175, 1.933, 7.449], [2.904, 8.87, 13.306], [0.167, 1.227, 9.295], [2.643, 0.163, 9.714], [-0.606, 6.822, 17.274], [5.944, 7.46, 8.125], [6.15, 8.318, 6.745], [4.052, 5.479, 15.326], [9.603, 5.471, 11.265], [10.339, 8.045, 9.489], [2.302, 8.907, 11.79], [8.635, 5.38, 7.861], [1.447, 2.0, 5.992], [8.446, 1.186, 10.632], [5.949, 2.088, 10.939], [7.758, 8.572, 15.344], [2.01, 4.493, 11.667], [2.942, 6.012, 14.269], [1.71, 0.561, 5.271], [4.19, 3.167, 9.496], [7.269, 7.361, 16.301], [3.375, 7.465, 6.229], [9.518, 6.581, 5.651], [7.315, 1.645, 11.762], [7.717, 8.217, 6.325], [4.635, 5.727, 9.457], [3.365, 7.484, 7.855], [2.111, 4.739, 6.375], [2.633, 9.044, 10.238], [8.258, 4.146, 8.836], [6.875, 0.624, 7.386], [3.033, 4.495, 7.67], [9.944, 7.774, 7.939], [3.708, 8.875, 19.189], [2.146, 2.912, 11.577], [5.924, 9.937, 6.838], [8.842, 2.826, 8.084], [9.64, 9.41, 10.001], [4.935, 7.755, 5.774], [0.576, 4.932, 6.873], [10.242, 9.147, 5.745], [1.445, 8.205, 9.543], [9.207, 0.366, 9.453], [5.728, 2.687, 9.456], [5.98, 1.523, 8.378], [9.872, 6.852, 10.483], [8.203, 4.215, 13.48], [9.047, 4.374, 10.204], [4.057, 9.928, 15.98], [1.67, 0.915, 8.602], [10.326, 1.927, 6.115], [8.086, 10.448, 8.231], [2.332, 5.058, 10.177], [2.878, 5.117, 12.88], [0.073, 1.027, 15.971], [3.918, 1.158, 19.687], [0.404, 4.684, 23.371], [9.01, 2.303, 15.978], [7.41, 6.129, 21.84], [0.419, 1.139, 19.648], [7.482, 6.468, 19.505], [7.369, 10.324, 18.123], [0.394, 3.615, 19.439], [9.13, 9.277, 17.82], [5.652, 2.293, 21.365], [9.076, 2.696, 19.322], [0.398, 2.24, 23.308], [0.526, 8.943, 19.371], [2.153, 3.536, 22.947], [5.713, 9.081, 17.737], [5.654, 3.543, 22.951], [0.364, 6.376, 19.7], [3.907, 9.934, 23.367], [0.213, 0.015, 17.962], [9.151, 7.536, 21.35], [2.093, 7.687, 19.296], [7.386, 3.716, 19.264], [7.415, 8.928, 19.577], [4.078, 10.43, 17.992], [3.833, 5.092, 18.076], [5.657, 10.263, 21.554], [7.41, 9.941, 23.365], [5.692, 2.609, 19.22], [2.157, 5.007, 21.555], [6.406, 8.669, 14.392], [5.728, 7.683, 19.256], [9.154, 10.262, 21.544], [3.617, 7.462, 13.796], [2.152, 2.286, 21.359], [2.271, 6.484, 17.684], [3.908, 0.877, 21.845], [9.157, 8.79, 22.933], [0.405, 0.874, 21.832], [9.146, 2.29, 21.353], [2.253, 0.954, 17.683], [8.631, 5.508, 12.538], [9.271, 3.826, 17.247], [7.406, 2.248, 23.317], [3.908, 6.125, 21.844], [9.266, 8.342, 14.798], [2.159, 8.788, 22.937], [5.668, 7.541, 21.358], [2.161, 7.534, 21.355], [2.159, 10.259, 21.547], [3.901, 4.686, 23.375], [1.279, 9.146, 16.825], [3.917, 3.675, 19.541], [0.407, 7.493, 23.303], [3.904, 6.357, 19.755], [0.402, 7.752, 15.733], [9.224, 7.77, 19.193], [7.417, 7.497, 23.316], [5.656, 5.014, 21.562], [5.291, 6.499, 17.651], [7.405, 0.881, 21.839], [0.406, 6.12, 21.836], [2.177, 2.479, 19.206], [3.9, 2.243, 23.321], [5.69, 1.155, 17.754], [3.912, 7.494, 23.314], [7.406, 4.691, 23.372], [9.156, 5.008, 21.551], [5.413, 3.87, 17.433], [5.662, 8.791, 22.943], [9.153, 3.537, 22.943], [0.408, 9.934, 23.358], [1.464, 6.236, 14.878], [7.352, 1.179, 19.746], [5.908, 0.337, 14.684], [7.0, 4.699, 14.388], [4.5, 2.1, 14.282], [7.422, 5.361, 17.488], [9.454, 3.486, 14.273], [2.044, 0.323, 15.415], [7.594, 10.103, 15.988], [5.115, 7.762, 15.894], [2.275, 3.789, 17.597], [5.468, 3.62, 15.323], [3.482, 1.534, 12.601], [0.113, 2.288, 12.591], [3.987, 10.062, 13.287], [7.11, 2.162, 15.474], [0.535, 5.058, 17.89], [8.932, 1.311, 17.834], [1.713, 1.286, 13.571]]}, "run_times": ["melt and quench of 2 cells with the learned potential PET-MAD, 64 runs (163 atoms): 2,431 to 6,362 s each on 4 vCPUs (AMD EPYC, Intel Xeon).", "r²SCAN relaxation, 128 runs (163 atoms): 152 to 1,458 s each on 16 vCPUs (AMD EPYC, Intel Xeon).", "HSE06 single point, 4 runs (163 atoms): 861 to 1,273 s each on 16 vCPUs (AMD EPYC, Intel Xeon)."]}